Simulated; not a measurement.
{"material": "amorphous SiO₂/largely crystalline HfO₂ with an oxide layer of 50% Ga and 50% Lu", "family": "dipole layers between amorphous silica and largely crystalline hafnia", "design": {"dopant": "Ga", "codopant": "Lu", "share": 50}, "added_cations_1e14_per_cm2": {"Ga": 3.63, "Lu": 3.63}, "method": "Learned potentials made this structure. NEP89 quenched the two films, and PET-MAD relaxed them, and then, with every mass set to 25 u, melted the middle of the stack at 5000 K, held it at 3200 K for 4.5 ps, cooled it to 1400 K in 9 ps and then to 100 K, and relaxed it. r²SCAN at 500 eV (PAW, Γ point, dipole correction) then relaxed it for up to 12 steps, towards 0.12 eV/Å. Atoms tagged 0 stayed where the potentials put them, and those tagged 2 moved as one body. The undoped stacks' and crystalline oxides' values were calculated beforehand in the DFT code, with the same PAW files. A threshold shift is the vacuum step of a blank, which is the same stack with a layer of HfO₂, less this stack's.", "check_against_measurements": "This method missed its check: for six elements, differences between mean shifts were 0.32 V off, where 0.25 was allowed and predicting no change gives 0.44. That supports a large change's direction, and not its size. The other quantities are unchecked. No measured shift was compared for Ga. No measured shift was compared for Lu.", "limits": "There is no silicon channel, gate metal or fixed charge, and the layer was put at the interface by hand. The potentials have no explicit long-range electrostatics. PET-MAD's energies favour large dipoles more than r²SCAN's do, so it probably exaggerates differences between layers. The slab's free faces can set its gap. The melt's height is fixed by an assumed volume for each oxide, which the added thickness mostly repeats.", "note": "This is one small glass. Its step scatters from glass to glass by 0.6 to 1.2 V, depending on the layer, so only the mean of many is a prediction. A state's shares are as the DFT code divides it among the atoms, and another division would give other shares.", "zero_of_the_shifts": "The blank only adds HfO₂ to HfO₂, which should shift nothing, yet its vacuum step lies 0.26 ± 0.05 V from that of the stack with no layer, for an unknown cause. So the zero of these shifts is unsure by about that much, and those from the blank were mostly more negative than the measured ones.", "threshold_shift_of_all_cells_V": {"mean": 0.022, "standard_error": 0.071, "cells": 127, "mean_from_the_stack_with_no_layer": 0.288}, "r2SCAN": {"vacuum_step_hafnia_less_silica_eV": -1.063, "slab_gap_eV": 4.471, "highest_filled_state_shares": {"O": 0.92, "Si": 0.01, "Hf": 0.01, "Ga": 0.01, "Lu": 0.04}, "lowest_empty_state_shares": {"O": 0.41, "Si": 0.0, "Hf": 0.59, "Ga": 0.0, "Lu": 0.0}, "threshold_shift_V": 0.056, "largest_force_left_eV_per_angstrom": 0.107, "dopants": {"Ga": {"effective_coordination_number": 4.09, "oxygen_bond_angstrom": 1.86, "share_of_its_oxygens_on_Si": 0.44, "share_of_its_oxygens_on_Hf": 0.56}, "Lu": {"effective_coordination_number": 5.37, "oxygen_bond_angstrom": 2.194, "share_of_its_oxygens_on_Si": 0.38, "share_of_its_oxygens_on_Hf": 0.62}}, "Si_O_Si_bridges": 42, "oxygens_on_one_Si": 12, "O_O_bonds": 0}, "structure_from_the_learned_potentials": {"cell_angstrom": [10.5, 10.5, 29.0], "elements": "O Si O Si O O O O O O Si O Si O O O O Si O Si O O O Si O O Si O O O O Si Si Si O O Si O Si O O O O O O O Si Si Si O Si O Si Si O Si O O O O Si O Si Si O O O O O O Si O O Hf O O Hf Hf Hf Hf O Hf O O Hf O Hf Hf Hf Hf O Hf O O O Hf O O Hf Hf O O O O O O O O O O O Hf Hf O O O O O Hf O Hf Hf O Hf Hf O O O Hf O O O O O O O Hf O O O O O O O O O O O Ga O O Ga O Ga Lu O O Lu Ga O Lu Lu O O", "tags": "01110011101001001010010001100110000011100011000111010000011110111111101121121222211212222111122112211222212212121121222121121112222112111112121111111111111111111111", "positions_angstrom": [[3.092, 1.121, 7.852], [2.275, 10.001, 11.493], [5.355, 6.257, 9.966], [6.292, 7.387, 10.67], [2.183, 6.984, 6.06], [3.866, 6.94, 8.101], [1.814, 2.356, 9.635], [0.162, 6.731, 10.815], [8.508, 3.307, 15.206], [9.058, 6.115, 8.77], [5.092, 9.586, 12.544], [5.565, 9.463, 7.693], [1.804, 0.98, 8.817], [0.509, 4.548, 9.289], [3.583, 2.873, 6.038], [0.832, 9.074, 6.699], [9.816, 2.582, 10.455], [8.568, 6.41, 7.259], [6.313, 0.012, 12.164], [7.041, 9.083, 8.255], [3.903, 4.361, 8.335], [1.382, 0.27, 12.614], [1.005, 6.893, 8.372], [4.42, 4.039, 6.82], [9.868, 6.897, 6.37], [7.635, 6.755, 11.278], [7.692, 0.803, 11.955], [9.535, 0.22, 5.691], [8.294, 2.97, 8.32], [7.467, 0.974, 15.981], [5.502, 8.046, 12.01], [8.001, 0.454, 6.224], [0.483, 0.132, 6.426], [3.167, 1.306, 6.247], [6.786, 10.088, 5.486], [8.024, 4.979, 6.637], [2.569, 4.844, 11.883], [0.233, 7.917, 13.157], [1.122, 7.267, 11.987], [7.524, 7.674, 7.501], [7.779, 2.079, 6.045], [0.487, 0.898, 7.872], [6.785, 8.678, 9.796], [2.143, 8.391, 11.503], [7.997, 10.326, 7.753], [5.934, 3.531, 7.027], [3.774, 6.914, 6.457], [8.299, 2.947, 10.019], [7.423, 2.168, 14.82], [3.822, 10.262, 11.857], [7.532, 3.424, 6.969], [9.164, 5.41, 13.042], [3.947, 5.738, 9.208], [5.308, 9.598, 6.096], [4.627, 8.132, 5.745], [0.841, 7.464, 6.848], [4.285, 0.281, 5.679], [7.455, 1.688, 10.605], [5.032, 9.225, 14.142], [1.917, 10.346, 9.955], [0.729, 3.313, 10.292], [4.343, 5.45, 5.993], [0.053, 6.073, 9.357], [7.836, 5.372, 12.16], [7.82, 4.221, 10.946], [1.89, 6.068, 12.771], [1.336, 3.816, 11.686], [2.903, 5.564, 10.427], [8.926, 10.279, 11.738], [1.712, 0.873, 5.614], [1.196, 0.597, 14.25], [7.909, 1.598, 13.351], [3.708, 2.959, 21.508], [6.489, 8.101, 18.074], [10.329, 10.222, 17.635], [8.909, 8.205, 23.462], [6.341, 7.533, 14.205], [10.205, 2.954, 23.09], [2.294, 8.207, 21.989], [4.957, 2.955, 23.092], [6.429, 9.955, 21.7], [6.586, 1.282, 17.973], [5.952, 2.777, 14.781], [8.958, 6.454, 21.504], [9.158, 9.948, 19.384], [8.908, 1.207, 23.462], [10.205, 6.454, 23.09], [10.207, 9.954, 23.091], [7.542, 1.205, 21.986], [1.569, 4.502, 17.548], [10.28, 10.266, 14.552], [3.95, 2.919, 19.389], [10.312, 4.859, 18.948], [8.957, 9.954, 21.505], [3.66, 8.208, 23.465], [6.466, 4.668, 18.352], [10.34, 1.269, 19.689], [3.659, 4.711, 23.466], [2.293, 4.708, 21.99], [3.703, 6.461, 19.432], [5.06, 6.337, 17.756], [0.85, 4.705, 23.512], [3.659, 1.208, 23.465], [8.909, 4.706, 23.463], [1.18, 6.457, 21.701], [2.582, 4.631, 19.761], [8.959, 2.955, 21.504], [6.102, 8.204, 23.51], [6.591, 5.548, 13.257], [6.431, 2.954, 21.701], [7.861, 4.659, 19.905], [4.957, 9.954, 23.091], [1.246, 1.177, 18.254], [7.771, 8.195, 19.857], [6.101, 1.204, 23.513], [0.389, 4.824, 15.894], [1.18, 2.955, 21.703], [1.18, 9.957, 21.702], [7.544, 4.705, 21.987], [6.837, 8.097, 16.068], [2.292, 1.206, 21.99], [9.132, 6.472, 19.429], [5.097, 4.712, 19.757], [7.542, 8.205, 21.987], [3.873, 9.929, 19.337], [2.561, 2.753, 17.888], [5.028, 8.231, 19.457], [3.708, 9.956, 21.506], [4.956, 6.454, 23.09], [6.429, 6.454, 21.7], [3.709, 6.458, 21.506], [10.086, 7.766, 16.253], [10.249, 8.122, 19.258], [0.851, 8.205, 23.514], [2.236, 6.394, 17.943], [2.559, 1.18, 19.887], [9.242, 3.026, 19.302], [5.339, 3.009, 17.822], [7.809, 1.202, 19.712], [0.851, 1.204, 23.514], [8.257, 8.356, 14.023], [6.101, 4.704, 23.512], [2.561, 8.223, 19.844], [2.505, 10.122, 17.816], [3.154, 4.724, 16.101], [7.678, 6.372, 18.01], [5.092, 1.096, 19.436], [0.041, 2.713, 17.492], [9.54, 9.318, 13.097], [7.688, 9.826, 17.957], [7.786, 3.047, 17.946], [10.22, 3.097, 15.613], [3.802, 4.193, 12.591], [3.787, 9.708, 15.969], [4.751, 4.364, 14.375], [0.888, 2.126, 14.64], [4.945, 6.397, 14.979], [10.111, 6.376, 14.634], [3.714, 6.45, 16.349], [2.528, 0.148, 15.038], [1.189, 8.336, 17.589], [8.732, 9.466, 15.992], [2.952, 8.091, 16.15], [5.07, 9.972, 17.348]]}, "structure_after_r2SCAN": {"cell_angstrom": [10.5, 10.5, 29.0], "elements": "O Si O Si O O O O O O Si O Si O O O O Si O Si O O O Si O O Si O O O O Si Si Si O O Si O Si O O O O O O O Si Si Si O Si O Si Si O Si O O O O Si O Si Si O O O O O O Si O O Hf O O Hf Hf Hf Hf O Hf O O Hf O Hf Hf Hf Hf O Hf O O O Hf O O Hf Hf O O O O O O O O O O O Hf Hf O O O O O Hf O Hf Hf O Hf Hf O O O Hf O O O O O O O Hf O O O O O O O O O O O Ga O O Ga O Ga Lu O O Lu Ga O Lu Lu O O", "tags": "01110011101001001010010001100110000011100011000111010000011110111111101121121222211212222111122112211222212212121121222121121112222112111112121111111111111111111111", "positions_angstrom": [[3.092, 1.121, 7.852], [2.275, 9.844, 11.355], [5.381, 6.179, 9.916], [6.319, 7.305, 10.615], [2.183, 6.984, 6.06], [3.866, 6.94, 8.101], [1.822, 2.298, 9.71], [0.177, 6.532, 10.772], [8.407, 2.973, 15.09], [9.058, 6.115, 8.77], [5.062, 9.454, 12.484], [5.565, 9.463, 7.693], [1.804, 0.98, 8.817], [0.482, 4.436, 9.158], [3.583, 2.873, 6.038], [0.832, 9.074, 6.699], [9.788, 2.474, 10.423], [8.568, 6.41, 7.259], [6.259, -0.095, 12.108], [7.041, 9.083, 8.255], [3.903, 4.361, 8.335], [1.304, 0.045, 12.432], [1.005, 6.893, 8.372], [4.42, 4.039, 6.82], [9.868, 6.897, 6.37], [7.63, 6.636, 11.253], [7.67, 0.601, 11.768], [9.535, 0.22, 5.691], [8.294, 2.97, 8.32], [7.408, 0.548, 15.695], [5.472, 7.924, 11.917], [8.001, 0.454, 6.224], [0.483, 0.132, 6.426], [3.167, 1.306, 6.247], [6.786, 10.088, 5.486], [8.024, 4.979, 6.637], [2.526, 4.77, 11.81], [0.172, 7.8, 12.988], [1.13, 7.171, 11.88], [7.524, 7.674, 7.501], [7.779, 2.079, 6.045], [0.487, 0.898, 7.872], [6.795, 8.622, 9.78], [2.176, 8.228, 11.327], [7.997, 10.326, 7.753], [5.934, 3.531, 7.027], [3.774, 6.914, 6.457], [8.272, 2.82, 9.971], [7.403, 1.799, 14.598], [3.796, 10.126, 11.785], [7.532, 3.424, 6.969], [9.177, 5.213, 12.928], [3.947, 5.738, 9.208], [5.308, 9.598, 6.096], [4.627, 8.132, 5.745], [0.841, 7.464, 6.848], [4.285, 0.281, 5.679], [7.403, 1.549, 10.469], [4.941, 9.006, 14.054], [1.946, 10.243, 9.833], [0.669, 3.255, 10.246], [4.343, 5.45, 5.993], [0.067, 5.978, 9.285], [7.843, 5.203, 12.062], [7.78, 4.099, 10.848], [1.873, 5.986, 12.761], [1.216, 3.848, 11.627], [2.874, 5.566, 10.403], [8.85, 10.051, 11.427], [1.712, 0.873, 5.614], [1.108, 0.313, 14.063], [8.044, 1.359, 13.148], [3.681, 2.409, 21.191], [6.457, 7.562, 17.794], [10.266, 9.718, 17.349], [8.882, 7.656, 23.145], [6.295, 7.213, 13.976], [10.179, 2.405, 22.774], [2.267, 7.657, 21.673], [4.931, 2.405, 22.775], [6.402, 9.405, 21.383], [6.547, 0.75, 17.687], [5.921, 2.361, 14.464], [8.931, 5.904, 21.188], [9.114, 9.422, 19.08], [8.882, 0.658, 23.145], [10.178, 5.904, 22.773], [10.18, 9.404, 22.774], [7.516, 0.655, 21.67], [1.583, 3.986, 17.317], [10.173, 10.032, 14.348], [3.929, 2.372, 19.069], [10.291, 4.328, 18.687], [8.931, 9.404, 21.188], [3.633, 7.658, 23.149], [6.436, 4.127, 18.035], [10.312, 0.73, 19.41], [3.632, 4.162, 23.149], [2.266, 4.158, 21.674], [3.688, 5.954, 19.122], [5.023, 5.844, 17.431], [0.823, 4.155, 23.196], [3.632, 0.658, 23.148], [8.882, 4.157, 23.146], [1.154, 5.907, 21.384], [2.549, 4.098, 19.42], [8.932, 2.405, 21.187], [6.075, 7.654, 23.193], [6.59, 5.268, 13.125], [6.404, 2.405, 21.385], [7.826, 4.127, 19.595], [4.93, 9.404, 22.774], [1.202, 0.658, 17.958], [7.727, 7.65, 19.544], [6.074, 0.655, 23.196], [0.386, 4.398, 15.717], [1.153, 2.405, 21.386], [1.153, 9.407, 21.385], [7.517, 4.155, 21.67], [6.874, 7.581, 15.816], [2.266, 0.656, 21.674], [9.091, 5.921, 19.119], [5.064, 4.183, 19.427], [7.516, 7.656, 21.67], [3.828, 9.392, 19.023], [2.538, 2.214, 17.578], [4.99, 7.698, 19.17], [3.681, 9.406, 21.19], [4.93, 5.904, 22.774], [6.402, 5.905, 21.383], [3.682, 5.908, 21.189], [10.074, 7.342, 15.883], [10.188, 7.576, 18.928], [0.824, 7.656, 23.197], [2.222, 5.912, 17.634], [2.53, 0.656, 19.578], [9.212, 2.489, 19.016], [5.301, 2.472, 17.505], [7.779, 0.655, 19.428], [0.824, 0.654, 23.198], [8.014, 8.346, 13.701], [6.074, 4.154, 23.196], [2.523, 7.684, 19.54], [2.431, 9.594, 17.554], [3.163, 4.262, 15.832], [7.64, 5.825, 17.703], [5.056, 0.559, 19.133], [-0.005, 2.213, 17.232], [9.421, 9.138, 12.848], [7.623, 9.322, 17.672], [7.743, 2.496, 17.69], [10.132, 2.724, 15.404], [3.744, 4.007, 12.41], [3.72, 9.245, 15.62], [4.747, 4.013, 14.18], [0.844, 1.86, 14.396], [4.792, 6.122, 14.644], [10.466, 5.975, 14.354], [3.627, 6.034, 16.062], [2.396, -0.196, 14.886], [1.127, 7.852, 17.293], [8.681, 9.037, 15.714], [2.805, 7.646, 15.792], [4.98, 9.412, 17.062]]}, "run_times": ["melt and quench of 2 cells with the learned potential PET-MAD, 64 runs (164 atoms): 2,019 to 6,539 s each on 4 vCPUs (AMD EPYC, Intel Xeon).", "r²SCAN relaxation, 128 runs (164 atoms): 152 to 1,283 s each on 16 vCPUs (AMD EPYC, Intel Xeon).", "HSE06 single point, 3 runs (164 atoms): 629 to 732 s each on 16 vCPUs (AMD EPYC)."]}